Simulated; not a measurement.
{"material": "Pnma ZrGe(010) on P6₃/mmc C(0001)", "family": "joints between two conductors", "design": {"substrate": "C P6_3/mmc", "film": "ZrGe", "fit": 1}, "method": "One abrupt interface between two stoichiometric slabs in vacuum, at 0 K, with the film strained to the substrate. Indices are on the axes of each space group's standard setting. Each crystal was relaxed beforehand in r²SCAN+rVV10 in VASP. The learned potential PET-MAD ranked its faces and endings, and with D3 chose the arrangement, and but for magnetic metals and some other magnets set the film's thinning and inner displacements and each slab's far face, which DFT holds as they are. r²SCAN+rVV10 in our DFT code (PAW, 480 eV, dipole correction) relaxed up to 6 Å on each side of the interface, and the same atoms of each slab alone, for up to three pairs of endings. The values are those of the pair with the highest work of separation less the cost of its two cuts, which is the potential's less what the bare slabs gain in DFT.", "check_against_measurements": {"summary": "The works were compared with published values for 30 pairs. The 6 pairs of solid elements, whose values rest on estimated surface energies, were 0.27 J/m² off (root mean square), but the 24 of a metal on a carbide, nitride or boride, mostly measured as liquid drops and then raised by 28% (the median by which the solid metals' calculated surface energies exceed their liquids' measured surface tensions), were 1.3 J/m² too high on average, and their differences hardly beat predicting none (1.15 against 1.26 J/m²). The work functions of 41 faces, nearly all of elements, were 0.31 eV off, and 0.11 eV too low on average. Works between other compounds, and the distance, are unchecked. About a fifth of the library was added after this comparison: most of its magnets, ordered alloys and semimetals, every crystal of over 24 atoms, and those with Pr, Nd or a noble gas.", "properties": {"work of separation": {"bar": "missed, with an error in a change of 1.18 J/m², against a bar of 0.45 and 1.44 for predicting no change", "least_change_taken_as_resolved": "1.45 J/m²"}, "contact potential": {"bar": "missed, with an error in a change of 0.41 eV, against a bar of 0.30 and 0.82 for predicting no change", "least_change_taken_as_resolved": "0.45 eV"}}}, "warnings": ["Nothing tests how far the two crystals would react in time, or whether this interface could be grown. Other faces, endings or oxygen contents can give very different values."], "caution": "Some of these results are doubtful; see the notes after them.", "substrate": {"formula": "C", "space_group": "P6_3/mmc", "lattice_lengths_A": [2.456, 2.456, 6.64], "face": "(0001)", "cells_in_the_ending": 1, "outer_planes_before_relaxing": "C₂, C₂ at 3.3 Å", "bare_work_function_eV": 4.31}, "film": {"formula": "ZrGe", "space_group": "Pnma", "lattice_lengths_A": [7.081, 3.903, 5.399], "face": "(010)", "cells_in_the_ending": 1, "outer_planes_before_relaxing": "Zr₂Ge₂, Zr₂Ge₂ at 2.0 Å", "on_the_relaxed_bare_face": "each element's outermost atom lies at a depth of 0.0 Å for Ge and 0.3 Å for Zr", "note": "The lattice lengths are the unstrained crystal's, and the bare levels the strained film's.", "bare_work_function_eV": 3.57}, "fit": "2 cells of ZrGe(010) on 14 of C(0001), with [10-1] along [01-10], in 73.1 Å² and 160 atoms; the film is strained by +0.2% and −4.6% in the plane and +2.9% along its normal", "values": {"work_of_separation_J_per_m2": 0.48, "shortest_distance_across_A": 2.93, "contact_potential_eV": -0.73}, "standard_errors": {"contact_potential_eV": 0.15}, "definitions": {"work_of_separation_J_per_m2": "The energy to part the interface into two relaxed slabs, with the film still strained.", "shortest_distance_across_A": "The shortest distance between an atom of the substrate and one of the film.", "contact_potential_eV": "The film's work function less the substrate's, on the bare faces that join.", "standard_errors": "Rough allowances for tied endings, a field in a slab, charge in r²SCAN's bands or a semimetal's gap on the k-mesh. They aren't statistical, and leave out the method's own error."}, "search": ["the learned potential PET-MAD, with D3's dispersion, relaxed 32 placings of 2 pairs of endings, and has a work of separation of 0.54 J/m² for this one", "C ends, before relaxing and in one cell of its face, in C₂, C₂ at 3.3 Å", "ZrGe ends, before relaxing and in one cell of its face, in Zr₂Ge₂, Zr₂Ge₂ at 2.0 Å"], "other_endings": ["in the same DFT with ZrGe ending in ZrGe, Zr₂Ge₂ at 2.0 Å (the cut goes through a plane of Zr₂Ge₂, and leaves it partly filled, with ZrGe), which ranks 0.24 J/m² behind: contact potential −0.59 eV and work of separation 0.39 J/m², with a bare work function of 3.72 eV for ZrGe and Zr–C nearest across (its joined cell's furthest atom, of Ge, moved 0.26 Å)"], "bonding": "shortest distance across 2.93 Å (Zr–C, the film's atom first); contacts within 1.17 times their covalent radii and 0.7 Å of both atoms' shortest: Zr–C 1.4 per nm² at 2.93 Å", "structure": {"cell_A": [[-7.368, -4.254, 0.0], [2.456, -8.508, 0.0], [0.0, 0.0, 38.4]], "symbols": "C C C C C C C C C C C C C C C C C C C C C C C C C C C C C C C C C C C C C C C C C C C C C C C C C C C C C C C C C C C C C C C C C C C C C C C C C C C C C C C C C C C C C C C C C C C C C C C C C C C C C C C C C C C C C C C C Zr Zr Ge Ge Zr Zr Ge Ge Zr Zr Ge Ge Zr Zr Ge Ge Zr Zr Ge Ge Zr Zr Ge Ge Zr Zr Ge Ge Zr Zr Ge Ge Zr Zr Ge Ge Zr Zr Ge Ge Zr Zr Ge Ge Zr Zr Ge Ge", "substrate_atoms": 112, "positions_from_the_learned_potential_A": [[-3.7, -10.64, 7.61], [-3.7, -9.22, 7.61], [-3.69, -10.64, 11.12], [-2.46, -9.93, 11.12], [-3.62, -10.6, 14.61], [-3.62, -9.18, 14.6], [-3.59, -10.59, 17.98], [-2.36, -9.88, 18.02], [-4.93, -8.51, 7.61], [-4.93, -7.09, 7.61], [-4.92, -8.51, 11.12], [-3.69, -7.8, 11.12], [-4.85, -8.47, 14.6], [-4.85, -7.05, 14.6], [-4.82, -8.46, 17.97], [-3.59, -7.76, 18.05], [-6.16, -6.39, 7.61], [-6.16, -4.97, 7.61], [-6.15, -6.38, 11.12], [-4.92, -5.67, 11.12], [-6.08, -6.34, 14.61], [-6.08, -4.92, 14.6], [-6.04, -6.34, 17.95], [-4.82, -5.63, 17.94], [-2.48, -8.51, 7.61], [-2.48, -7.09, 7.61], [-2.46, -8.51, 11.12], [-1.23, -7.8, 11.12], [-2.39, -8.47, 14.61], [-2.4, -7.05, 14.6], [-2.36, -8.46, 18.06], [-1.13, -7.75, 17.98], [-3.7, -6.39, 7.61], [-3.7, -4.97, 7.61], [-3.69, -6.38, 11.12], [-2.46, -5.67, 11.12], [-3.62, -6.34, 14.61], [-3.62, -4.92, 14.6], [-3.59, -6.33, 17.99], [-2.37, -5.62, 17.98], [-4.93, -4.26, 7.61], [-2.48, -11.35, 7.61], [-4.92, -4.26, 11.12], [-3.69, -3.55, 11.12], [-4.85, -4.21, 14.61], [-2.39, -11.3, 14.6], [-4.82, -4.21, 18.03], [-3.58, -3.5, 17.96], [-0.02, -8.51, 7.61], [-0.02, -7.09, 7.61], [-0.01, -8.51, 11.12], [1.22, -7.8, 11.12], [0.06, -8.47, 14.6], [0.06, -7.05, 14.6], [0.09, -8.46, 17.93], [1.32, -7.76, 17.96], [-1.25, -6.39, 7.61], [-1.25, -4.97, 7.61], [-1.23, -6.38, 11.12], [-0.01, -5.67, 11.12], [-1.17, -6.34, 14.61], [-1.17, -4.92, 14.6], [-1.13, -6.33, 18.05], [0.1, -5.62, 18.05], [-2.48, -4.26, 7.61], [-2.48, -2.84, 7.61], [-2.46, -4.26, 11.12], [-1.23, -3.55, 11.12], [-2.39, -4.21, 14.6], [-2.4, -2.8, 14.6], [-2.36, -4.21, 17.9], [-1.13, -3.5, 17.95], [-1.25, -10.64, 7.61], [-1.25, -9.22, 7.61], [-1.23, -10.64, 11.12], [-0.01, -9.93, 11.12], [-1.17, -10.59, 14.6], [-1.17, -9.18, 14.6], [-3.59, -2.08, 17.97], [-2.37, -1.37, 17.97], [1.21, -6.39, 7.61], [1.21, -4.97, 7.61], [1.22, -6.38, 11.12], [-4.92, -9.93, 11.12], [1.29, -6.34, 14.6], [1.29, -4.93, 14.6], [1.33, -6.34, 17.97], [-4.82, -9.88, 17.92], [-0.02, -4.26, 7.61], [-0.02, -2.84, 7.61], [-0.01, -4.26, 11.12], [-6.15, -7.8, 11.12], [0.06, -4.22, 14.61], [0.06, -2.8, 14.6], [0.1, -4.21, 18.01], [-6.04, -7.75, 17.95], [-1.25, -2.13, 7.61], [1.21, -9.22, 7.61], [-1.23, -2.13, 11.12], [-0.01, -1.42, 11.12], [-1.17, -2.09, 14.6], [1.29, -9.18, 14.6], [-1.14, -2.08, 18.03], [0.09, -1.38, 18.06], [2.44, -8.51, 7.61], [-4.93, -11.35, 7.61], [2.45, -8.51, 11.12], [-3.69, -12.06, 11.12], [-4.85, -12.72, 14.61], [-4.85, -11.3, 14.6], [-7.28, -4.21, 18.05], [-6.05, -3.5, 18.08], [1.75, -7.79, 30.52], [-5.78, -8.23, 30.5], [-1.03, -7.53, 30.79], [-1.2, -3.71, 30.78], [-0.42, -1.97, 28.69], [-0.47, -5.68, 28.7], [-4.92, -6.49, 28.66], [-5.14, -10.13, 28.67], [1.64, -7.69, 26.69], [-5.66, -8.25, 26.7], [-1.24, -7.4, 26.7], [-0.98, -3.8, 26.71], [-0.41, -1.99, 24.73], [-0.47, -5.68, 24.72], [-4.9, -6.54, 24.72], [-5.15, -10.12, 24.72], [1.65, -7.69, 22.73], [-5.65, -8.24, 22.69], [-1.22, -7.43, 22.76], [-0.98, -3.8, 22.73], [-0.49, -1.89, 20.78], [-0.41, -5.69, 20.8], [-5.06, -6.34, 20.79], [-4.98, -10.16, 20.78], [-3.16, -5.66, 30.52], [-0.87, -10.36, 30.5], [-5.94, -5.41, 30.79], [-3.66, -10.09, 30.78], [-2.88, -8.35, 28.69], [-5.39, -3.55, 28.7], [-0.01, -8.62, 28.66], [-2.68, -3.75, 28.67], [-3.27, -5.56, 26.69], [-3.21, -1.87, 26.7], [-6.15, -5.27, 26.7], [-3.44, -10.18, 26.71], [-2.86, -8.37, 24.73], [-5.38, -3.55, 24.72], [0.01, -8.66, 24.72], [-2.69, -3.74, 24.72], [-3.26, -5.57, 22.74], [-3.19, -1.87, 22.68], [-6.14, -5.29, 22.76], [-3.43, -10.17, 22.73], [-2.93, -8.27, 20.79], [-5.34, -3.56, 20.79], [-0.13, -8.47, 20.76], [-2.52, -3.8, 20.79]], "relaxed_positions_A": [[-3.7, -10.64, 7.61], [-3.7, -9.22, 7.61], [-3.69, -10.64, 11.12], [-2.46, -9.93, 11.12], [-3.77, -10.72, 14.45], [-3.76, -9.3, 14.45], [-3.6, -10.72, 17.8], [-2.37, -10.02, 17.8], [-4.93, -8.51, 7.61], [-4.93, -7.09, 7.61], [-4.92, -8.51, 11.12], [-3.69, -7.8, 11.12], [-5.0, -8.6, 14.45], [-4.99, -7.18, 14.45], [-4.83, -8.6, 17.77], [-3.6, -7.89, 17.84], [-6.16, -6.39, 7.61], [-6.16, -4.97, 7.61], [-6.15, -6.38, 11.12], [-4.92, -5.67, 11.12], [-6.22, -6.47, 14.46], [-6.22, -5.05, 14.46], [-6.05, -6.47, 17.8], [-4.82, -5.76, 17.78], [-2.48, -8.51, 7.61], [-2.48, -7.09, 7.61], [-2.46, -8.51, 11.12], [-1.23, -7.8, 11.12], [-2.54, -8.59, 14.45], [-2.54, -7.18, 14.45], [-2.37, -8.6, 17.82], [-1.14, -7.89, 17.75], [-3.7, -6.39, 7.61], [-3.7, -4.97, 7.61], [-3.69, -6.38, 11.12], [-2.46, -5.67, 11.12], [-3.77, -6.47, 14.45], [-3.76, -5.05, 14.45], [-3.6, -6.46, 17.79], [-2.37, -5.76, 17.77], [-4.93, -4.26, 7.61], [-2.48, -11.35, 7.61], [-4.92, -4.26, 11.12], [-3.69, -3.55, 11.12], [-4.99, -4.34, 14.46], [-2.54, -11.43, 14.45], [-4.83, -4.35, 17.84], [-3.6, -3.63, 17.79], [-0.02, -8.51, 7.61], [-0.02, -7.09, 7.61], [-0.01, -8.51, 11.12], [1.22, -7.8, 11.12], [-0.08, -8.59, 14.45], [-0.08, -7.17, 14.45], [0.08, -8.59, 17.74], [1.31, -7.89, 17.77], [-1.25, -6.39, 7.61], [-1.25, -4.97, 7.61], [-1.23, -6.38, 11.12], [-0.01, -5.67, 11.12], [-1.31, -6.47, 14.45], [-1.31, -5.05, 14.45], [-1.15, -6.47, 17.79], [0.08, -5.76, 17.81], [-2.48, -4.26, 7.61], [-2.48, -2.84, 7.61], [-2.46, -4.26, 11.12], [-1.23, -3.55, 11.12], [-2.54, -4.34, 14.45], [-2.54, -2.92, 14.45], [-2.37, -4.34, 17.73], [-1.14, -3.64, 17.76], [-1.25, -10.64, 7.61], [-1.25, -9.22, 7.61], [-1.23, -10.64, 11.12], [-0.01, -9.93, 11.12], [-1.31, -10.72, 14.45], [-1.31, -9.3, 14.45], [-3.59, -2.21, 17.78], [-2.37, -1.5, 17.78], [1.21, -6.39, 7.61], [1.21, -4.97, 7.61], [1.22, -6.38, 11.12], [-4.92, -9.93, 11.12], [1.15, -6.47, 14.45], [1.14, -5.05, 14.45], [1.31, -6.48, 17.77], [-4.83, -10.02, 17.75], [-0.02, -4.26, 7.61], [-0.02, -2.84, 7.61], [-0.01, -4.26, 11.12], [-6.15, -7.8, 11.12], [-0.08, -4.34, 14.45], [-0.08, -2.92, 14.45], [0.09, -4.34, 17.79], [-6.05, -7.89, 17.76], [-1.25, -2.13, 7.61], [1.21, -9.22, 7.61], [-1.23, -2.13, 11.12], [-0.01, -1.42, 11.12], [-1.31, -2.21, 14.45], [1.14, -9.3, 14.45], [-1.15, -2.22, 17.83], [0.09, -1.51, 17.88], [2.44, -8.51, 7.61], [-4.93, -11.35, 7.61], [2.45, -8.51, 11.12], [-3.69, -12.06, 11.12], [-5.0, -12.85, 14.46], [-4.99, -11.43, 14.45], [-7.29, -4.34, 17.88], [-6.05, -3.63, 17.89], [1.74, -7.68, 30.54], [-5.79, -8.12, 30.52], [-1.04, -7.42, 30.8], [-1.21, -3.6, 30.8], [-0.43, -1.85, 28.71], [-0.48, -5.56, 28.71], [-4.93, -6.38, 28.68], [-5.15, -10.02, 28.69], [1.63, -7.58, 26.71], [-5.67, -8.13, 26.72], [-1.25, -7.29, 26.72], [-0.99, -3.69, 26.73], [-0.43, -1.85, 24.73], [-0.49, -5.56, 24.73], [-4.93, -6.4, 24.73], [-5.16, -10.02, 24.72], [1.65, -7.59, 22.73], [-5.67, -8.14, 22.74], [-1.23, -7.3, 22.74], [-0.97, -3.66, 22.73], [-0.5, -1.78, 20.74], [-0.39, -5.58, 20.81], [-5.09, -6.31, 20.75], [-4.97, -10.08, 20.75], [-3.17, -5.55, 30.54], [-0.88, -10.24, 30.52], [-5.95, -5.3, 30.8], [-3.67, -9.98, 30.8], [-2.89, -8.23, 28.71], [-5.4, -3.44, 28.71], [-0.02, -8.5, 28.68], [-2.69, -3.64, 28.69], [-3.28, -5.45, 26.71], [-3.21, -1.75, 26.72], [-6.16, -5.16, 26.72], [-3.45, -10.07, 26.73], [-2.88, -8.24, 24.73], [-5.4, -3.43, 24.73], [-0.01, -8.53, 24.73], [-2.71, -3.63, 24.72], [-3.26, -5.47, 22.73], [-3.21, -1.75, 22.73], [-6.15, -5.16, 22.73], [-3.43, -10.05, 22.72], [-2.96, -8.14, 20.76], [-5.32, -3.46, 20.75], [-0.17, -8.41, 20.73], [-2.52, -3.69, 20.76]], "largest_force_eV_per_A": 0.207}, "notes_on_the_results": {"warnings": ["C has few states at its Fermi level, which its faces, strain or doping can therefore move, and it's calculated without spin–orbit coupling. On this k-mesh its slab shows a gap of 0.29 eV, within which that level is unsure, and the standard errors allow half of it."]}, "run_times": ["structure search with the learned potential PET-MAD and D3 (160 atoms): 562 s on 16 vCPUs (Intel Xeon).", "r²SCAN+rVV10 relaxation of a slab in our DFT code, 5 runs (48 to 160 atoms): 47 to 410 s each on 16 vCPUs (AMD EPYC).", "r²SCAN+rVV10 single point of a slab in our DFT code, 2 runs (160 atoms): 452 to 454 s each on 60 vCPUs (Intel Xeon).", "r²SCAN+rVV10 single point of a slab in our DFT code, 3 runs (48 to 112 atoms): 118 to 326 s each on 16 vCPUs (AMD EPYC, Intel Xeon)."]}